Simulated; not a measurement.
{"formula": "Pd7S4", "space_group": "P2_12_12", "property": "band gap", "method": {"name": "HSE06, without phonons or spin–orbit coupling", "program": "dft", "known_error": "In our tests HSE06 closed several narrow gaps, of up to 0.3 eV, and an optical one of 0.75 eV. A zero can also be false where the real crystal has a lower symmetry."}, "notes": ["The calculation keeps the crystal's symmetry, so it could miss a gap that needs orbitals or charges to order, or atoms to pair."], "values": {"band_gap_eV": 0.0}, "structure": {"cell": {"a": 6.965, "b": 10.593, "c": 4.808}, "sites": [["Pd", "2a", 0, 0, 0.1749], ["Pd", "4c", 0.0808, 0.2209, 0.4985], ["Pd", "4c", 0.1235, 0.6312, 0.8406], ["Pd", "4c", 0.1909, 0.4124, 0.1582], ["S", "2a", 0, 0, 0.6735], ["S", "2b", 0, 0.5, 0.5025], ["S", "4c", 0.1788, 0.7773, 0.1832]], "relaxed_in": "r²SCAN", "starting_structure": "a guess, made by putting other elements into another crystal's structure, and relaxing or resizing it with learned potentials"}, "ground_state": {"method": "r²SCAN", "program": "dft", "energy_above_hull_meV_per_atom": 27, "band_gap_eV": 0.0, "magnetic_order": "none"}, "run_times": {"this_property": ["HSE06 single point with band energies (22 atoms, 64 k-points, bands at 9 k-points): 87 s on 32 vCPUs (AMD EPYC).", "HSE06 single point (22 atoms, 64 k-points): 49 s on 32 vCPUs (AMD EPYC).", "Together these used 73 vCPU-minutes."]}}